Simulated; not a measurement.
{"formula": "La3Y2Ag3", "space_group": "Immm", "property": "relaxed structure and formation energy", "method": {"name": "r²SCAN", "program": "dft", "known_error": "On alloys and other crystals with few anions or none in our tests, it missed measured formation enthalpies by 0.05 eV per atom and volumes by 1.5% on average. Its competing phases and elements may have used any of our builds. Put on one zero, their energies agreed within 0.13 meV per atom in nine of ten, but about one magnetic run in fifty ended in another state."}, "notes": ["A learned potential took the relaxation's first steps, and DFT finished it. No distortion of lower symmetry was looked for, except any that an order of spins or orbitals brings, so the crystal may be unstable against one.", "The hull is built from a list of measured and predicted phases of these elements, in the same method. Most of those were relaxed by a learned potential and then loosely by DFT, which in a few left the potential's cell as it was.", "In our tests the cohesive energies of 22 transition metals missed by 0.4 eV per atom on average, and a compound carries its elements' errors in proportion.", "The states at the Fermi level are averaged over about 0.1 eV.", "A label such as La1 counts that element's sites, in the structure's order.", "The formation energy is relative to double hcp La, hcp Y (ferromagnetic in r²SCAN, unlike the real metal; the moments lower that metal by about 40 meV per Y atom) and fcc Ag.", "Our list of phases has no other structure of this formula, so none was compared."], "values": {"formation_energy_eV_per_atom": -0.184, "energy_above_hull_meV_per_atom": 46, "cohesive_energy_eV_per_atom": 3.76, "band_gap_eV": 0.0, "states_at_fermi_level_per_eV_per_atom": 1.01, "unenhanced_sommerfeld_coefficient_mJ_per_K2_per_mol_of_atoms": 2.38, "density_g_per_cm3": 6.57, "volume_Å3_per_atom": 28.99, "magnetic_order": "none", "dimensions_of_bonding": 3, "is_polar": false, "nearest_neighbours_Å": {"Y–Ag": 3.05, "La–Ag": 3.28}, "neighbours": {"La1": "8 Ag (4 at 3.33 and 4 at 3.35 Å) and 6 La (2 at 3.77 and 4 at 3.84 Å)", "La2": "6 Ag (2 at 3.28 and 4 at 3.33 Å), 4 Y (2 at 3.70 and 2 at 3.85 Å) and 4 La (2 at 3.77 and 2 at 3.84 Å)", "Y": "2 Ag at 3.05 Å (76° apart), 6 Y (4 at 3.44 and 2 at 3.77 Å) and 4 La (2 at 3.70 and 2 at 3.85 Å)", "Ag1": "8 La (4 at 3.28 and 4 at 3.33 Å) and 2 Ag at 3.77 Å", "Ag2": "2 Y at 3.05 Å and 6 La (4 at 3.33 and 2 at 3.35 Å)"}, "lowest_mixture_of_other_formulas": [{"formula": "YAg", "space_group": "Pm-3m", "share_of_atoms": 0.5, "formation_energy_eV_per_atom": -0.323, "structure_is_from": "the Materials Project"}, {"formula": "La2Ag", "space_group": "Pnma", "share_of_atoms": 0.375, "formation_energy_eV_per_atom": -0.181, "structure_is_by_analogy": true}, {"formula": "La", "share_of_atoms": 0.125}], "energy_above_that_mixture_meV_per_atom": 46}, "structure": {"cell": {"a": 3.768, "b": 5.489, "c": 22.429}, "sites": [["La", "2a", 0, 0, 0], ["La", "4j", 0.5, 0, 0.3801], ["Y", "4i", 0, 0, 0.2305], ["Ag", "2c", 0.5, 0.5, 0], ["Ag", "4j", 0.5, 0, 0.1235]], "relaxed_in": "r²SCAN", "before_relaxation": {"source": "a calculated one from the Alexandria database", "space_group": "Immm", "cell": {"a": 3.749, "b": 5.521, "c": 22.474}, "sites": [["La", "2a", 0, 0, 0], ["La", "4j", 0.5, 0, 0.3788], ["Y", "4i", 0, 0, 0.2319], ["Ag", "2c", 0.5, 0.5, 0], ["Ag", "4j", 0.5, 0, 0.1233]]}}, "notes_on_the_results": {"notes": ["No lower state came from starting with parallel or opposed spins."]}, "run_times": {"relaxation_and_ground_state": ["The learned potential PET-MAD, first guess at the structure, which DFT may not use (8 atoms): 11 s on 4 vCPUs (AMD EPYC).", "r²SCAN single point, 13 runs (8 atoms): from 11 s (240 k-points, light settings) to 58 s (160 k-points, spin-polarised, light settings) on 4 vCPUs (AMD EPYC), summing to 6.0 min.", "r²SCAN single point, 7 runs (16 atoms, spin-polarised, light settings): from 20 s (80 k-points) to 44 s (120 k-points) on 16 vCPUs (AMD EPYC), summing to 3.4 min.", "r²SCAN relaxation (8 atoms, 160 k-points, 5 steps): 12 s on 16 vCPUs (AMD EPYC).", "r²SCAN single point with band energies (8 atoms, 192 k-points, bands at 176 k-points): 16 s on 16 vCPUs (AMD EPYC).", "Together these used 86 vCPU-minutes."]}}